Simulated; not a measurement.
{"material": "amorphous Co₇₂Si₁₈Ta₁₀", "nominal_atomic_percent": {"Co": 72.0, "Si": 18.0, "Ta": 10.0}, "how_its_cells_were_made": "The learned potential PET-OMat-S 1.0 cooled 4 melts of about 100 atoms (starting temperature 2000 to 2200 K) at 21 to 71 K/ps, with its pressure corrected to DFT's, to 45% of their starting temperature, and then to 300 K in a few ps. VASP, in r²SCAN at one k-point, with collinear spin from a ferromagnetic start, then relaxed each glass's atoms and volume at 0 K. So fast a quench leaves more disorder than a real glass has, and the composition may really crystallise or unmix.", "cell": "Number 2 of 4. One cell's values scatter about the glass's.", "atoms_in_the_cell": {"Co": 72, "Si": 18, "Ta": 10}, "structure": {"method": "A learned potential's quench, relaxed in r²SCAN by VASP.", "cubic_cell_side_angstrom": 10.498, "positions_angstrom": {"Co": [[5.84, 5.72, 3.51], [7.55, 7.09, 1.35], [0.88, 6.53, 4.12], [9.9, 4.47, 3.58], [2.79, 2.92, 3.74], [4.16, 1.41, 5.19], [8.63, 7.54, 7.15], [8.1, 9.24, 3.09], [4.74, 9.12, 6.57], [4.15, 4.62, 2.39], [5.99, 7.32, 7.58], [3.26, 3.79, 6.56], [1.29, 9.24, 10.21], [9.17, 3.68, 8.08], [4.48, 2.37, 9.41], [1.79, 1.9, 6.25], [7.83, 1.51, 7.38], [10.47, 10.22, 3.28], [1.5, 6.45, 10.48], [0.76, 3.82, 7.28], [9.98, 5.99, 1.65], [9.28, 2.25, 9.83], [5.52, 5.03, 6.11], [7.94, 8.08, 9.4], [9.34, 9.8, 7.47], [6.22, 4.82, 0.81], [9.24, 2.95, 5.69], [6.33, 3.25, 2.79], [9.85, 3.47, 1.35], [6.74, 2.18, 4.91], [8.63, 2.52, 3.31], [0.72, 4.22, 10.18], [1.91, 7.43, 8.36], [0.4, 10.39, 5.74], [6.93, 2.95, 9.17], [6.03, 0.4, 6.23], [6.94, 0.96, 2.47], [7.1, 8.68, 5.38], [1.31, 0.0, 8.08], [4.02, 6.74, 9.4], [3.68, 0.97, 7.55], [3.8, 6.41, 7.09], [2.77, 7.74, 5.57], [5.37, 2.57, 7.04], [0.89, 2.1, 2.38], [1.64, 5.84, 6.42], [3.39, 4.71, 0.16], [4.84, 9.56, 1.73], [6.02, 8.06, 3.11], [3.36, 9.1, 8.38], [1.03, 1.22, 0.15], [9.52, 8.77, 0.7], [7.64, 5.58, 7.96], [3.85, 9.48, 4.1], [5.81, 0.9, 0.39], [9.48, 8.44, 5.05], [1.31, 7.94, 1.85], [10.38, 5.89, 8.37], [2.14, 0.7, 4.11], [5.04, 7.28, 5.13], [4.42, 1.27, 2.75], [2.77, 2.54, 1.13], [5.03, 6.87, 1.16], [0.57, 8.04, 6.63], [5.73, 0.64, 8.53], [1.18, 4.06, 4.93], [3.41, 0.26, 10.04], [2.3, 5.12, 8.56], [3.33, 5.39, 4.66], [7.78, 0.14, 9.62], [7.61, 4.41, 4.54], [8.27, 6.7, 3.72]], "Si": [[7.56, 2.73, 0.88], [0.2, 1.84, 4.43], [10.19, 1.56, 7.4], [3.19, 8.22, 0.41], [10.0, 0.01, 9.54], [5.94, 10.26, 4.05], [2.63, 10.05, 6.11], [7.94, 4.89, 2.31], [7.12, 9.45, 7.62], [10.21, 8.07, 8.95], [9.87, 7.95, 2.83], [4.88, 3.57, 4.54], [7.22, 9.46, 1.06], [6.4, 6.45, 9.75], [4.98, 2.95, 1.0], [7.18, 6.43, 5.7], [7.31, 3.71, 6.76], [1.44, 8.83, 4.14]], "Ta": [[9.67, 5.56, 5.94], [5.01, 4.58, 8.5], [9.25, 0.75, 1.51], [8.47, 0.4, 4.95], [5.47, 8.94, 9.75], [8.68, 5.09, 10.16], [1.66, 4.82, 2.25], [2.13, 2.5, 8.9], [3.39, 7.29, 2.99], [2.35, 10.32, 1.89]]}}, "density": {"method": "The volume that VASP's r²SCAN gave after the learned potential's quench.", "known_error": "Against 31 measured amorphous metals it was 3% high on average, and its root-mean-square error in a change was 9%.", "g_per_cm3": 9.41}}